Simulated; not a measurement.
{"formula": "Y6Ir2AuTe3", "space_group": "C2/m", "property": "plasma frequency and Fermi velocity", "method": {"name": "r²SCAN+rVV10", "program": "The DFT code and BoltzTraP2 26.3.1", "known_error": "In our tests on 28 metals, its plasma frequencies missed the measured ones by 13% in the median and were mostly too high, most of all in the magnets Fe and FeSn, at 1.7 and 2.6 times the measured."}, "notes": ["BoltzTraP2 interpolated the bands from 1459 irreducible k-points. The sums over the Fermi surface are at 300 K, without spin–orbit coupling. The plasma frequency is Drude's, unscreened. All electrons are taken to have one mean free path λ, which isn't calculated. Correlations that make electrons heavier are left out."], "values": {"plasma_frequency_eV": 2.8, "rms_fermi_velocity_1e5_m_per_s": 4.27, "resistivity_times_mean_free_path_1e-16_ohm_m2": 29.2, "lowest_plasma_frequency_eV": 2.68, "highest_plasma_frequency_eV": 3.03, "resistivity_times_mean_free_path_along_best_axis_1e-16_ohm_m2": 26.1, "resistivity_times_mean_free_path_along_worst_axis_1e-16_ohm_m2": 32.2}, "structure": {"cell": {"a": 7.186, "b": 12.437, "c": 7.597, "beta": 108.3}, "sites": [["Y", "4i", 0.2847, 0, 0.7919], ["Y", "8j", 0.2486, 0.1772, 0.2131], ["Ir", "4g", 0, 0.3322, 0], ["Au", "2a", 0, 0, 0], ["Te", "2d", 0, 0.5, 0.5], ["Te", "4h", 0, 0.16, 0.5]], "relaxed_in": "r²SCAN+rVV10", "starting_structure": "a calculated one from the Alexandria database"}, "ground_state": {"method": "r²SCAN+rVV10", "program": "dft", "energy_above_hull_meV_per_atom": 72, "magnetic_order": "none"}, "notes_on_the_results": {"notes": ["The plasma frequency is 3.03 eV at 11° from [101], 2.69 at 14° from [10−1] and 2.68 along b, with a root mean square of 2.80. On their own k-mesh, these sums have 0.44 states per eV and atom at the Fermi level.", "The resistivity times λ is 26.1 × 10⁻¹⁶ Ω m² at 4° from [101], 30.1 along b and 32.2 at 8° from [10−1], with a harmonic mean of 29.2."]}, "run_times": {"this_property": ["r²SCAN+rVV10 single point with band energies, 8 runs (12 atoms, 160 k-points): from 14 s (bands at 77 k-points) to 49 s (bands at 729 k-points) on 16 vCPUs (AMD EPYC), summing to 4.1 min.", "BoltzTraP2, band interpolation and Boltzmann transport, 4 runs (12 atoms, 6 bands): from 3 s (77 irreducible k-points) to 11 s (1,459 irreducible k-points) on 4 vCPUs (Intel Xeon), summing to 21 s.", "Together these used 68 vCPU-minutes."]}}